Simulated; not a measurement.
{"formula": "CaY3Pd4", "space_group": "P4/mmm", "property": "Bader charges", "method": {"name": "r²SCAN, with Bader's analysis of the density", "program": "our DFT code", "known_error": "In our tests on over 100 crystals, our DFT code's and VASP's mean charges of an element differed by 0.01 e in the median, and by about 0.3 e at most, in perchlorates, where our DFT code's match a calculation with all the electrons."}, "notes": ["A Bader charge is not an oxidation state: in a salt it's usually smaller, and in an alloy it also counts how the atoms share the space.", "Our own script averages the atoms' charges, and gives any maximum of the density on a bond between two like atoms of a non-metal or metalloid to those atoms.", "Electrons between the atoms, as in an electride, count as an atom's unless the density has a maximum there."], "values": {"mean_charges_e": {"Ca": 1.33, "Y": 1.65, "Pd": -1.57}, "mean_basin_volumes_Å3": {"Ca": 13.3, "Y": 15.6, "Pd": 27.8}}, "structure": {"cell": {"a": 4.953, "c": 6.986}, "sites": [["Ca", "1a", 0, 0, 0], ["Y", "1b", 0, 0, 0.5], ["Y", "1c", 0.5, 0.5, 0], ["Y", "1d", 0.5, 0.5, 0.5], ["Pd", "4i", 0, 0.5, 0.2598]], "relaxed_in": "r²SCAN", "starting_structure": "a calculated one from the Alexandria database"}, "ground_state": {"method": "r²SCAN", "program": "our DFT code", "energy_above_hull_meV_per_atom": 22, "magnetic_order": "none"}, "run_times": {"this_property": ["Our DFT code, r²SCAN single point with Bader charges (8 atoms, 490 k-points): 17 s on 4 vCPUs (AMD EPYC)."]}}